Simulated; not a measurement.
{"formula": "IrSb3", "space_group": "Im-3", "property": "the paramagnet's gap, local moments and mass enhancement, from its d electrons' repulsion", "method": {"name": "DFT+DMFT, starting from the crystal as relaxed in r²SCAN", "program": "w2dynamics 1.1.5; Quantum ESPRESSO 7.5; TRIQS 4.0.2", "settings": {"double_counting": "fixed", "bands": "pbesol", "kelvin": 600, "anion_u": true}, "run_in": "PBEsol+DMFT at 600 K with a fixed double counting", "by_quantity": ["band gap: PBEsol+DMFT at 600 K with a fixed double counting, paramagnetic"], "in_general": "Dynamical mean-field theory solves open d shells' density–density repulsion by quantum Monte Carlo, without magnetic order, spin–orbit coupling or correlations between atoms. It starts from DFT, with a fixed U lowering anions' p levels. U is from linear response (±0.5 eV), and J 70% of the atom's. Gaps are mostly within 1 eV of measurement (Fe₂O₃'s is nearly doubled), γ within about threefold. Some Mott insulators stay metallic. This calculation starts from PBEsol's bands. In our tests its gaps on r²SCAN's and PBEsol's bands differed by up to about 0.8 eV, either way. On r²SCAN's its γ was lower in 9 of 10 metals, typically by 15%, and so further below measurement in 8. On r²SCAN's bands over a third of the high-spin oxides of Mn, Fe and Co didn't settle, and so got no values. On PBEsol's, the fluoride MnF₂'s gap is 2 to 4 eV too narrow. Quantum ESPRESSO gives the bands and U. TRIQS gives the orbitals and lattice sums, and w2dynamics the Monte Carlo, which TRIQS repeats. Our own scripts run the loop, fit the self-energy, and derive gaps, masses and γ.", "caveats": ["A broad band may give none, though it holds many states. The gap is found from a self-energy that is continued from imaginary frequencies, so gaps that differ by under about 0.4 eV may differ only by noise.", "Hund's coupling, the double counting and the use of a U on anions were chosen here to suit measured gaps, masses and heat capacities, perhaps including this crystal's."]}, "structure": {"cell": {"a": 9.326}, "sites": [["Ir", "8c", 0.25, 0.25, 0.25], ["Sb", "24g", 0, 0.1534, 0.3398]], "relaxed_in": "r²SCAN", "starting_structure": "a measured one from the Crystallography Open Database"}, "values": {"paramagnet's_state_by_DMFT_(insulator_semimetal_bad_metal_damped_metal_or_Fermi_liquid)": "insulator", "paramagnet's_gap_by_DMFT_in_eV": 0.2, "magnetic_ions'_share_of_the_states_at_the_poorer_edge_of_the_gap_by_DMFT_taken_as_0_if_there_is_no_gap_or_a_wide_band_sets_it_in_%": 0, "mass_enhancement_by_DMFT": null, "electronic_heat_capacity_coefficient_γ_by_DMFT_per_formula_unit_in_mJ/(mol_K²)": null, "paramagnet's_largest_lasting_local_moment_along_one_axis_by_DMFT_in_μB": 0.0, "largest_instantaneous_local_moment_along_one_axis_by_DMFT_in_μB": 1.2}, "notes_on_the_results": {"notes": ["DFT+DMFT of the paramagnet at 600 K, by w2dynamics and TRIQS on Quantum ESPRESSO's PBEsol bands without spin. The p levels are lowered by a fixed U, from linear response in other compounds: 2 eV on Sb. The d shells have U from linear response and J at 70% of the free atom's: 4.5 and 0.60 eV for Ir. Spin–orbit coupling is left out, though in Ir it can decide the state. The double counting is fixed at the bands' own d counts, which holds the shells near those, in place of the density's feedback.", "The paramagnet is an insulator, with a gap of 0.2 eV, where the bands have a gap of 0.3 eV. A wide band with few states sets that gap. The main bodies of states begin 1.1 eV apart, and are 13% Ir d on the filled side and 27% Ir d on the empty one.", "Ir's d shell holds 8.32 electrons with its share of the bonds (8.24 in the bands), and that number fluctuates by ±0.89. Electrons in each orbital, lowest level first: t₂g 1.84 × 2; t₂g 1.83; eg 1.41 × 2.", "Ir's moment is 1.20 μB at any instant, as a root mean square along one axis, and 0.05 μB of that lasts rather than being screened. Its d states peak at about −2.8 and +0.8 eV from the middle of the gap. Peaks that lie over 1 eV away are rough, and may merge. A broad band may give none, though it holds many states. The gap is found from a self-energy that is continued from imaginary frequencies, so gaps that differ by under about 0.4 eV may differ only by noise."]}, "run_times": {"this_calculation": ["Quantum ESPRESSO, DFPT@PBEsol linear-response Hubbard U with its ground state (16 atoms, 1 perturbed atom, coarse k- and q-meshes): 3.9 min on 16 vCPUs (AMD EPYC)."]}}